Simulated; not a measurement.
{"formula": "CuAl2", "space_group": "I4/mcm", "property": "a calculation that gave no result", "of": {"calculation": "a search for hops in a learned potential", "settings": {"ion": "Al", "by": "vacancy"}}, "method": {"name": "a search for hops in a learned potential, for the crystal as relaxed in r²SCAN", "program": "UPET 0.3.1, and the DFT code"}, "notes": ["The remaining notes are on the crystal's structure and ground state.", "A real form can lie above another if it is made at high pressure or temperature. DFT can also misrank two forms, as r²SCAN puts rutile above anatase, and hcp Co above bcc."], "structure": {"cell": {"a": 5.997, "c": 4.805}, "sites": [["Cu", "4a", 0, 0, 0.25], ["Al", "8h", 0.1593, 0.6593, 0]], "relaxed_in": "r²SCAN", "starting_structure": "a measured one from the Crystallography Open Database"}, "ground_state": {"method": "r²SCAN", "program": "dft", "energy_above_hull_meV_per_atom": 52, "magnetic_order": "none"}, "notes_on_the_results": {"notes": ["No barrier is given for Al by vacancies in all three directions, since the lowest path that was found between Al's own sites needs a hop of 3.19 Å, while Cu's lie 2.56 Å from them, so that a cycle of jumps through those, which isn't tried, may be lower. So DFT had no sound path to calculate. The search ran in the learned potential PET-MAD, in a supercell of 48 atoms that repeats every 9.6 Å, with the crystal's lattice held. The vacancy and its saddles were then relaxed again in a cell of 288 atoms (16.7 Å), whose energies are given. Energies are counted from the vacancy's lowest form. The hops are one of 2.70 Å along ⟨110⟩, with its saddle at 0.46 eV; one of 2.85 Å, at 0.52 eV; one of 3.19 Å in the ab plane, at 0.95 eV; one of 3.07 Å in the ac plane, at 1.03 eV. As the potential relaxes them, without DFT, the hops that it followed to a saddle cross the crystal in all three directions at 0.95 eV, which fails a check and may be far off. That figure doesn't count as a value. Every barrier, place, length and energy here, but the perfect crystal's, comes from structures that the learned potential relaxed and DFT didn't. In the supercell the potential has 0.52 eV for the saddle that limits its own easiest path, and on the same structures, with no atom moved, a second potential, PET-OMat, has 0.50 eV.", "The remaining notes are on the crystal's structure and ground state.", "The crystal lies 52 meV per atom above another structure of this formula, one from the Materials Project in space group Fm-3m."]}, "run_times": {"this_calculation": ["The learned potential PET-MAD, relaxations and nudged elastic bands for a vacancy's hops (47 atoms, at least 4 paths, minima and saddles relaxed again with 287 atoms): 1.7 min on 16 vCPUs (AMD EPYC)."]}}